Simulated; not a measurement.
{"formula": "CaAgSnTe3", "space_group": "P2_1/m", "property": "relaxed structure and formation energy", "method": {"name": "r²SCAN+rVV10", "program": "dft"}, "notes": ["The values with spin–orbit coupling rest on a further run, with no atom moved. All the others leave it out.", "The hull is built from a list of measured and predicted phases of these elements, in the same method. Most of those were relaxed by a learned potential and then loosely by DFT, which in a few left the potential's cell as it was.", "In our tests the cohesive energies of 22 transition metals missed by 0.4 eV per atom on average, and a compound carries its elements' errors in proportion.", "The states at the Fermi level are averaged over about 0.1 eV.", "A label such as Te1 counts that element's sites, in the structure's order.", "The formation energy is relative to fcc Ag, fcc Ca, grey Sn and trigonal Te.", "Our list of phases has no other structure of this formula, so none was compared."], "structure": {"cell": {"a": 8.769, "b": 4.373, "c": 9.402, "beta": 102.02}, "sites": [["Ag", "2e", 0.0729, 0.25, 0.0752], ["Ca", "2e", 0.1694, 0.25, 0.7449], ["Sn", "2e", 0.6605, 0.25, 0.6494], ["Te", "2e", 0.1038, 0.25, 0.3822], ["Te", "2e", 0.5842, 0.25, 0.3218], ["Te", "2e", 0.7344, 0.25, 0.9816]], "relaxed_in": "r²SCAN+rVV10", "before_relaxation": {"source": "a calculated one from the Alexandria database", "space_group": "P2_1/m", "cell": {"a": 8.928, "b": 4.4, "c": 9.505, "beta": 101.1}, "sites": [["Ag", "2e", 0.0748, 0.25, 0.0773], ["Ca", "2e", 0.1629, 0.25, 0.7401], ["Sn", "2e", 0.6574, 0.25, 0.6468], ["Te", "2e", 0.1043, 0.25, 0.3832], ["Te", "2e", 0.5873, 0.25, 0.3196], ["Te", "2e", 0.7402, 0.25, 0.9839]]}}, "values": {"formation_energy_eV_per_atom": -0.67, "energy_above_hull_meV_per_atom": 111, "cohesive_energy_eV_per_atom": 3.4, "band_gap_eV": 0.0, "states_at_fermi_level_per_eV_per_atom": 0.44, "unenhanced_sommerfeld_coefficient_mJ_per_K2_per_mol_of_atoms": 1.03, "density_g_per_cm3": 6.12, "volume_Å3_per_atom": 29.39, "magnetic_order": "none", "formation_energy_with_spin_orbit_eV_per_atom": -0.664, "band_gap_with_spin_orbit_eV": 0.0, "states_at_fermi_level_with_spin_orbit_per_eV_per_atom": 0.47, "dimensions_of_bonding": 3, "is_polar": false, "nearest_neighbours_Å": {"Ag–Ag": 2.77, "Ag–Te": 2.84, "Sn–Te": 3.01, "Ca–Te": 3.23}, "neighbours": {"Ag": "2 Ag at 2.77 Å, 4 Te (1 at 2.84, 2 at 2.88 and 1 at 2.91 Å) and 1 Ca at 3.39 Å [AgTe₄, with angles of 99, 101, 105 and 123°]", "Ca": "7 Te at 3.23 to 3.35 Å and 1 Ag at 3.39 Å", "Sn": "6 Te at 3.01 to 3.11 Å [SnTe₆ octahedron, angles 85 to 95°]", "Te1": "1 Ag at 2.84 Å, 2 Sn at 3.07 Å and 3 Ca (2 at 3.28 and 1 at 3.34 Å)", "Te2": "3 Sn (1 at 3.01 and 2 at 3.11 Å) and 2 Ca at 3.23 Å", "Te3": "3 Ag (2 at 2.88 and 1 at 2.91 Å), 1 Sn at 3.05 Å and 2 Ca at 3.35 Å"}, "shortest_distances_of_other_pairs_Å": {"Ag–Sn": 3.8}, "lowest_mixture_of_other_formulas": [{"formula": "AgSnTe2", "space_group": "R-3m", "share_of_atoms": 0.667, "formation_energy_eV_per_atom": -0.208, "structure_is_by_analogy": true}, {"formula": "CaTe", "space_group": "Fm-3m", "share_of_atoms": 0.333, "formation_energy_eV_per_atom": -1.927, "structure_is_from": "the Materials Project"}], "energy_above_that_mixture_meV_per_atom": 111}, "notes_on_the_results": {"notes": ["DFT reaches this structure both by itself and after a learned potential has taken the relaxation's first steps. No distortion of lower symmetry was looked for, except any that an order of spins or orbitals brings, so the crystal may be unstable against one.", "Through its 4 Te, Ag shares edges with 2 Ag, 3 Ca and 2 Sn, and corners with 2 Ag (Ag–Te–Ag 99°), 3 Ca and 1 Sn. Through its 7 Te, Ca shares faces with 2 Ca, edges with 3 Ag, 2 Ca and 4 Sn, and corners with 3 Ag and 6 Sn. Through its 6 Te, Sn shares edges with 2 Ag, 4 Ca and 4 Sn, and corners with 1 Ag and 6 Ca.", "No lower state came from starting with parallel spins."], "on_the_method": {"known_error": "On compounds with a large volume per atom in our tests, it missed measured formation enthalpies by 0.06 eV per atom and volumes by 1.7% on average. Its competing phases and elements may have used any of our builds. Put on one zero, their energies agreed within 0.13 meV per atom in nine of ten, but about one magnetic run in fifty ended in another state."}}, "run_times": {"relaxation_and_ground_state": ["The learned potential PET-MAD, first guess at the structure, which DFT may not use (12 atoms): 9 s on 4 vCPUs (AMD EPYC).", "r²SCAN+rVV10 single point, 2 runs (12 atoms, spin-polarised): 38 s (30 k-points) and 76 s (24 k-points) on 4 vCPUs (Intel Xeon).", "r²SCAN+rVV10 single point, 4 runs (12 atoms): from 5 s (90 k-points, light settings) to 23 s (252 k-points) on 16 vCPUs (Intel Xeon), summing to 56 s.", "r²SCAN+rVV10 relaxation, 2 runs (12 atoms): 21 s (100 k-points, 8 steps) and 23 s (36 k-points, 7 steps) on 16 vCPUs.", "r²SCAN+rVV10 single point with band energies (12 atoms, 140 k-points, bands at 210 k-points): 22 s on 16 vCPUs (Intel Xeon).", "r²SCAN+rVV10 single point with density of states (12 atoms, 70 k-points, 560-point k-mesh for the density of states): 23 s on 16 vCPUs (Intel Xeon).", "r²SCAN+rVV10+SOC single point with density of states (12 atoms, 70 k-points, 560-point k-mesh for the density of states): 70 s on 16 vCPUs (Intel Xeon).", "Together these used 66 vCPU-minutes."]}}